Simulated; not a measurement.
{"material": "BaZr₀.₂₅Sn₀.₇₅O₃/Y₀.₅Bi₀.₅InO₃ on La₀.₅Y₀.₅InO₃(001)", "family": "junctions of perovskite oxides", "design": {"substrate": "La0.5Y0.5InO3", "face": "001", "first": "BaZr0.25Sn0.75O3", "second": "Y0.5Bi0.5InO3"}, "junction": "BaZr₀.₂₅Sn₀.₇₅O₃/Y₀.₅Bi₀.₅InO₃ on La₀.₅Y₀.₅InO₃(001)", "structure": "perovskite", "substrate": "La₀.₅Y₀.₅InO₃", "face": "(001)", "method": {"program": "dft", "version": "0.2.0 for most permittivities and relaxations of superlattices", "settings": "PAW at 520 eV. Each layer is relaxed in r²SCAN as a strained bulk crystal. Its band edges are those of a dielectric-dependent hybrid, which is PBE0 with its share of exact exchange set once to the inverse of the layer's electronic permittivity in r²SCAN. r²SCAN adds the shifts from a finer k-mesh and from spin–orbit coupling. The potentials at the atoms of an r²SCAN superlattice line up the two layers, whose middles are held while the interfaces relax, and the barriers are the mean of its two interfaces'."}, "check_against_measurements": {"summary": "The barrier for holes was compared with five measured junctions (Schafranek et al., 2011; Treske et al., 2015; Baniecki et al., 2017; Kim et al., 2019; Hoffmann et al., 2026), which are too few for a verdict. Two of the five are photoemission values that their authors think 0.3 and 0.4 eV too small, and two more junctions were left out since laboratories disagree. Its mean error was 0.58 eV in a value, more than the measured values' mean size of 0.34 eV, and 0.43 eV in a change between two junctions, which beats predicting no change (0.73 eV) only through one of the five. Two barriers calculated as 1.1 eV were measured as 0.16 and 0.30 eV, and one calculated as −0.54 eV as 0.15 eV. HSE06, which hadn't been chosen beforehand, did better on the same five, with 0.37 eV in a value and 0.16 eV in a change. The barrier for electrons did worse than predicting no change, with a mean error of 1.2 eV on six junctions, whose values were derived from valence offsets and gaps, or from tunnelling fits that their authors call underestimates (Kim et al., 2017 and 2019; Cho et al., 2021). Alloys and the gaps are unchecked.", "properties": {"barrier for holes": {"bar": "missed, with too few cases, an error in a change of 0.43 eV, against a bar of 0.35 and 0.73 for predicting no change, and an error in a value of 0.58 eV, against a bar of 0.17", "least_change_taken_as_resolved": "0.75 eV"}}, "failed": {"barrier for electrons": "an error in a change of 0.83 eV, against a bar of 0.13 and 0.27 for predicting no change"}}, "warnings": "An alloy is one small ordered cell, the interfaces are undoped, and the atoms don't vibrate. Whether a layer could be grown, or would relax its strain, separate or take another structure, is untested. Each bulk layer keeps a centre of inversion, so a ferroelectric is calculated unpolarised. The superlattice's free planes can polarise. In five junctions with a titanate, barring their moves in the plane changed the r²SCAN line-up by up to 0.05 eV. Relaxed in the DFT code's r²SCAN, eleven alloys' lattice constants lay from 0.1% below to 0.8% above the interpolated ones, so an alloy's strains can be out by that much. Two B cations in equal amounts are in rock-salt order, whose gap may be far from a random alloy's. The layers share an AO plane at one interface and a BO₂ plane at the other, and the barriers are the mean of the two. Those planes leave no charge even where the cations' valences differ, so any electron gas is left out.", "definitions": "The barrier for electrons is the second layer's conduction edge less the first's, and that for holes is the first's valence edge less the second's. Of the four methods, the last is the result, and the only one that the check against measurements speaks of. The substrate only sets the lattice in the plane. Strain is positive under tension, against a lattice that in an alloy is interpolated linearly between calculated ones.", "barriers_from_the_first_layer_into_the_second_eV": {"r²SCAN": {"electrons": 1.322, "holes": -1.141}, "HSE06": {"electrons": 1.351, "holes": -1.411}, "dielectric-dependent hybrid": {"electrons": 1.239, "holes": -1.587}, "that hybrid with spin–orbit coupling": {"electrons": 0.813, "holes": -1.581}}, "calculated_alignment": "staggered (type II)", "layers": [{"material": "BaZr₀.₂₅Sn₀.₇₅O₃", "is_an_ordered_model_of_an_alloy": true, "strains_along_the_cell_vectors_in_the_plane_percent": [-1.89, -1.89], "principal_strains_in_the_plane_percent": [-1.89, -1.89], "strain_along_the_growth_percent": 1.21, "mean_bonds_A": {"Zr–O": 2.075, "Sn–O": 2.051}, "mean_B_O_B_angles_degrees": {"in the plane": 179.8, "across the plane": 180.0}, "electronic_permittivity_r2scan": 4.25, "share_of_exact_exchange": 0.236, "orbitals_of_the_edges_r2scan": {"valence": {"O 2p": 1.0}, "conduction": {"O 2s": 0.216, "O 2p": 0.173, "Zr 5s": 0.026, "Zr 4d": 0.009, "Sn 5s": 0.505, "Ba 5s": 0.01, "Ba 6s": 0.056}}, "gap_eV": {"r²SCAN": 3.374, "HSE06": 4.343, "dielectric-dependent hybrid": 4.944, "that hybrid with spin–orbit coupling": 4.949}, "structure_before_relaxing_A": {"symbols": ["O", "O", "O", "O", "O", "O", "O", "O", "O", "O", "O", "O", "Zr", "Sn", "Sn", "Sn", "Ba", "Ba", "Ba", "Ba"], "cell": [[5.757, 0.0, 0.0], [0.0, 5.757, 0.0], [0.0, 0.0, 8.39464]], "positions": [[1.295325, 1.583175, -0.209856], [4.173825, 1.295325, 0.209856], [1.583175, 4.461675, -0.209856], [4.461675, 4.173825, 0.209856], [0.287864, 0.0, 2.09866], [2.590636, 2.8785, 2.09866], [1.295325, 1.583175, 4.407176], [4.173825, 1.295325, 3.987464], [1.583175, 4.461675, 4.407176], [4.461675, 4.173825, 3.987464], [-0.287864, 0.0, 6.29598], [3.166364, 2.8785, 6.29598], [0.0, 0.0, 0.0], [2.8785, 2.8785, 0.0], [0.0, 0.0, 4.19732], [2.8785, 2.8785, 4.19732], [2.8785, 0.0, 2.09866], [0.0, 2.8785, 2.09866], [2.8785, 0.0, 6.29598], [0.0, 2.8785, 6.29598]]}, "structure_after_relaxing_A": {"symbols": ["O", "O", "O", "O", "O", "O", "O", "O", "O", "O", "O", "O", "Zr", "Sn", "Sn", "Sn", "Ba", "Ba", "Ba", "Ba"], "cell": [[5.757, 0.0, 0.0], [0.0, 5.757, 0.0], [3e-06, -5.3e-05, 8.399178]], "positions": [[1.446885, 1.454159, 8.398939], [4.302829, 1.446923, 0.00045], [1.454173, 4.310025, 8.398728], [4.310117, 4.302788, 0.000239], [0.000432, -0.000158, 2.120908], [2.878003, 2.878621, 2.114101], [1.441997, 1.437828, 4.199858], [4.319107, 1.441934, 4.199074], [1.437895, 4.315013, 4.200104], [4.315006, 4.319119, 4.19932], [5.756571, 0.000105, 6.27827], [2.879, 2.878326, 6.285077], [-0.0, 0.0, 0.0], [2.8785, 2.8785, 0.0], [1e-06, -2.6e-05, 4.199589], [2.878501, 2.878474, 4.199589], [2.878505, -3.4e-05, 2.121043], [-4e-05, 2.878473, 2.121133], [2.878497, -1.9e-05, 6.278135], [4.3e-05, 2.878474, 6.278045]]}}, {"material": "Y₀.₅Bi₀.₅InO₃", "is_an_ordered_model_of_an_alloy": true, "strains_along_the_cell_vectors_in_the_plane_percent": [0.4, 0.4], "principal_strains_in_the_plane_percent": [0.4, 0.4], "strain_along_the_growth_percent": -0.38, "mean_bonds_A": {"In–O": 2.176}, "mean_B_O_B_angles_degrees": {"in the plane": 139.4, "across the plane": 134.9}, "electronic_permittivity_r2scan": 5.01, "share_of_exact_exchange": 0.2, "orbitals_of_the_edges_r2scan": {"valence": {"O 2s": 0.006, "O 2p": 0.819, "In 5p": 0.005, "Y 4d": 0.019, "Bi 6s": 0.137, "Bi 6p": 0.008}, "conduction": {"O 2s": 0.165, "O 2p": 0.166, "In 5s": 0.393, "In 5p": 0.027, "Y 5s": 0.068, "Y 4d": 0.016, "Bi 6s": 0.035, "Bi 6p": 0.127}}, "gap_eV": {"r²SCAN": 3.555, "HSE06": 4.283, "dielectric-dependent hybrid": 4.596, "that hybrid with spin–orbit coupling": 4.181}, "structure_before_relaxing_A": {"symbols": ["O", "O", "O", "O", "O", "O", "O", "O", "O", "O", "O", "O", "In", "In", "In", "In", "Y", "Bi", "Y", "Bi"], "cell": [[5.757, 0.0, 0.0], [0.0, 5.757, 0.0], [0.0, 0.0, 8.089547]], "positions": [[1.295325, 1.583175, -0.202241], [4.173825, 1.295325, 0.202241], [1.583175, 4.461675, -0.202241], [4.461675, 4.173825, 0.202241], [0.287846, 0.0, 2.022387], [2.590654, 2.8785, 2.022387], [1.295325, 1.583175, 4.247014], [4.173825, 1.295325, 3.842532], [1.583175, 4.461675, 4.247014], [4.461675, 4.173825, 3.842532], [-0.287846, 0.0, 6.06716], [3.166346, 2.8785, 6.06716], [0.0, 0.0, 0.0], [2.8785, 2.8785, 0.0], [0.0, 0.0, 4.044773], [2.8785, 2.8785, 4.044773], [2.8785, 0.0, 2.022387], [0.0, 2.8785, 2.022387], [2.8785, 0.0, 6.06716], [0.0, 2.8785, 6.06716]]}, "structure_after_relaxing_A": {"symbols": ["O", "O", "O", "O", "O", "O", "O", "O", "O", "O", "O", "O", "In", "In", "In", "In", "Y", "Bi", "Y", "Bi"], "cell": [[5.757, 0.0, 0.0], [0.0, 5.757, 0.0], [0.0, 0.0, 8.078487]], "positions": [[1.10689, 1.758961, 7.498925], [3.89286, 1.046777, 0.499472], [1.86414, 4.710223, 7.579015], [4.65011, 3.998039, 0.579562], [0.795765, 0.245712, 2.019622], [2.12439, 3.260737, 2.019622], [1.10689, 1.758961, 4.618806], [3.89286, 1.046777, 3.539772], [1.86414, 4.710223, 4.538715], [4.65011, 3.998039, 3.459681], [4.961235, -0.245712, 6.058865], [3.63261, 2.496263, 6.058865], [0.0, -0.0, -0.0], [2.8785, 2.8785, -0.0], [0.0, -0.0, 4.039243], [2.8785, 2.8785, 4.039243], [2.938398, -0.299071, 2.019622], [-0.07358, 2.653804, 2.019622], [2.818602, 0.299071, 6.058865], [0.07358, 3.103196, 6.058865]]}}], "superlattice": {"thicknesses_A": {"BaZr₀.₂₅Sn₀.₇₅O₃": 23.1, "Y₀.₅Bi₀.₅InO₃": 26.3}, "atoms_held": [1, 3, 6, 8, 11, 14, 17, 20, 23, 26, 29, 31, 34, 36, 39, 42, 45, 48, 51, 53, 56, 59, 63, 66, 70, 73, 76, 79, 82, 85, 89, 92, 95, 98, 102, 105, 108, 111, 115, 118], "structure_before_relaxing_A": {"symbols": ["O", "O", "O", "O", "O", "O", "O", "O", "O", "O", "O", "O", "O", "O", "O", "O", "O", "O", "O", "O", "O", "O", "O", "O", "O", "O", "O", "O", "O", "O", "O", "O", "O", "Zr", "Zr", "Zr", "Sn", "Sn", "Sn", "Sn", "Sn", "Sn", "Sn", "Sn", "Ba", "Ba", "Ba", "Ba", "Ba", "Ba", "Ba", "Ba", "Ba", "Ba", "Ba", "O", "O", "O", "O", "O", "O", "O", "O", "O", "O", "O", "O", "O", "O", "O", "O", "O", "O", "O", "O", "O", "O", "O", "O", "O", "O", "O", "O", "O", "O", "O", "O", "O", "O", "O", "O", "O", "O", "O", "In", "In", "In", "In", "In", "In", "In", "In", "In", "In", "In", "In", "In", "Y", "Y", "Y", "Bi", "Bi", "Bi", "Y", "Y", "Y", "Y", "Bi", "Bi", "Bi"], "cell": [[5.757, 0.0, 0.0], [0.0, 5.757, 0.0], [8e-06, -0.000146, 49.352822]], "positions": [[1.44689, 1.454066, 49.352583], [1.446885, 1.454159, 8.398939], [1.446888, 1.454106, 16.798117], [4.302832, 1.44687, 8.399628], [4.302835, 1.446817, 16.798806], [1.454178, 4.309932, 49.352372], [1.454173, 4.310025, 8.398728], [1.454176, 4.309972, 16.797906], [4.31012, 4.302735, 8.399417], [4.310123, 4.302682, 16.798595], [0.000432, 5.756842, 2.120908], [0.000435, 5.756789, 10.520086], [0.000438, 5.756736, 18.919264], [2.878003, 2.878621, 2.114101], [2.878006, 2.878568, 10.513279], [2.878009, 2.878515, 18.912457], [1.441997, 1.437828, 4.199858], [1.442, 1.437775, 12.599036], [1.442003, 1.437722, 20.998214], [4.319107, 1.441934, 4.199074], [4.31911, 1.441881, 12.598252], [4.319113, 1.441828, 20.99743], [1.437895, 4.315013, 4.200104], [1.437898, 4.31496, 12.599282], [1.437901, 4.314907, 20.99846], [4.315006, 4.319119, 4.19932], [4.315009, 4.319066, 12.598498], [4.315012, 4.319013, 20.997676], [5.756571, 0.000105, 6.27827], [5.756574, 5.2e-05, 14.677448], [2.879, 2.878326, 6.285077], [2.879003, 2.878273, 14.684255], [2.879006, 2.87822, 23.083433], [0.0, -0.0, -0.0], [3e-06, 5.756947, 8.399178], [6e-06, 5.756894, 16.798356], [2.878503, 2.878447, 8.399178], [2.878506, 2.878394, 16.798356], [1e-06, 5.756974, 4.199589], [4e-06, 5.756921, 12.598767], [7e-06, 5.756868, 20.997945], [2.878501, 2.878474, 4.199589], [2.878504, 2.878421, 12.598767], [2.878507, 2.878368, 20.997945], [2.878505, 5.756966, 2.121043], [2.878508, 5.756913, 10.520221], [2.878511, 5.75686, 18.919399], [5.75696, 2.878473, 2.121133], [5.756963, 2.87842, 10.520311], [5.756966, 2.878367, 18.919489], [2.878497, -1.9e-05, 6.278135], [2.8785, 5.756928, 14.677313], [4.3e-05, 2.878474, 6.278045], [4.6e-05, 2.878421, 14.677223], [4.9e-05, 2.878368, 23.076401], [1.106898, 1.758815, 24.537799], [1.106898, 1.758815, 32.616286], [1.106898, 1.758815, 40.694773], [3.892868, 1.046631, 25.616833], [3.892868, 1.046631, 33.69532], [3.892868, 1.046631, 41.773807], [3.89286, 1.046777, 0.499472], [1.864148, 4.710077, 24.617889], [1.864148, 4.710077, 32.696376], [1.864148, 4.710077, 40.774863], [4.650118, 3.997893, 25.696923], [4.650118, 3.997893, 33.77541], [4.650118, 3.997893, 41.853897], [4.65011, 3.998039, 0.579562], [0.795773, 0.245566, 27.136983], [0.795773, 0.245566, 35.21547], [0.795773, 0.245566, 43.293957], [2.124398, 3.260591, 27.136983], [2.124398, 3.260591, 35.21547], [2.124398, 3.260591, 43.293957], [1.106898, 1.758815, 29.736167], [1.106898, 1.758815, 37.814654], [1.106898, 1.758815, 45.893141], [3.892868, 1.046631, 28.657133], [3.892868, 1.046631, 36.73562], [3.892868, 1.046631, 44.814107], [1.864148, 4.710077, 29.656076], [1.864148, 4.710077, 37.734563], [1.864148, 4.710077, 45.81305], [4.650118, 3.997893, 28.577042], [4.650118, 3.997893, 36.655529], [4.650118, 3.997893, 44.734016], [4.961243, 5.511142, 23.097739], [4.961243, 5.511142, 31.176226], [4.961243, 5.511142, 39.254713], [4.961243, 5.511142, 47.3332], [3.632618, 2.496117, 31.176226], [3.632618, 2.496117, 39.254713], [3.632618, 2.496117, 47.3332], [8e-06, 5.756854, 25.117361], [8e-06, 5.756854, 33.195848], [8e-06, 5.756854, 41.274335], [2.878508, 2.878354, 25.117361], [2.878508, 2.878354, 33.195848], [2.878508, 2.878354, 41.274335], [2.8785, 2.8785, 0.0], [8e-06, 5.756854, 29.156604], [8e-06, 5.756854, 37.235091], [8e-06, 5.756854, 45.313578], [2.878508, 2.878354, 29.156604], [2.878508, 2.878354, 37.235091], [2.878508, 2.878354, 45.313578], [2.938406, 5.457783, 27.136983], [2.938406, 5.457783, 35.21547], [2.938406, 5.457783, 43.293957], [5.683428, 2.653658, 27.136983], [5.683428, 2.653658, 35.21547], [5.683428, 2.653658, 43.293957], [2.81861, 0.298925, 23.097739], [2.81861, 0.298925, 31.176226], [2.81861, 0.298925, 39.254713], [2.81861, 0.298925, 47.3332], [0.073588, 3.10305, 31.176226], [0.073588, 3.10305, 39.254713], [0.073588, 3.10305, 47.3332]]}, "structure_after_relaxing_A": {"symbols": ["O", "O", "O", "O", "O", "O", "O", "O", "O", "O", "O", "O", "O", "O", "O", "O", "O", "O", "O", "O", "O", "O", "O", "O", "O", "O", "O", "O", "O", "O", "O", "O", "O", "Zr", "Zr", "Zr", "Sn", "Sn", "Sn", "Sn", "Sn", "Sn", "Sn", "Sn", "Ba", "Ba", "Ba", "Ba", "Ba", "Ba", "Ba", "Ba", "Ba", "Ba", "Ba", "O", "O", "O", "O", "O", "O", "O", "O", "O", "O", "O", "O", "O", "O", "O", "O", "O", "O", "O", "O", "O", "O", "O", "O", "O", "O", "O", "O", "O", "O", "O", "O", "O", "O", "O", "O", "O", "O", "O", "In", "In", "In", "In", "In", "In", "In", "In", "In", "In", "In", "In", "In", "Y", "Y", "Y", "Bi", "Bi", "Bi", "Y", "Y", "Y", "Y", "Bi", "Bi", "Bi"], "cell": [[5.757, 0.0, 0.0], [0.0, 5.757, 0.0], [8e-06, -0.000146, 49.352822]], "positions": [[1.144568, 1.702529, 48.916725], [1.446885, 1.454159, 8.398939], [1.389416, 1.492547, 16.791947], [4.302832, 1.44687, 8.399628], [4.249003, 1.397204, 16.81457], [1.775084, 4.716348, 48.916589], [1.454173, 4.310025, 8.398728], [1.488172, 4.347791, 16.762151], [4.31012, 4.302735, 8.399417], [4.341955, 4.252074, 16.809975], [0.112367, 5.764726, 2.095808], [0.000435, 5.756789, 10.520086], [0.026912, 5.705518, 18.925724], [2.737465, 2.907205, 2.147241], [2.878006, 2.878568, 10.513279], [2.798676, 2.880081, 18.915554], [1.472709, 1.38246, 4.275964], [1.442, 1.437775, 12.599036], [1.671562, 1.129528, 21.191411], [4.33821, 1.453816, 4.169], [4.31911, 1.441881, 12.598252], [4.485113, 1.604112, 20.796321], [1.383324, 4.266598, 4.289182], [1.437898, 4.31496, 12.599282], [1.207566, 4.085099, 21.012556], [4.284136, 4.337666, 4.172193], [4.315009, 4.319066, 12.598498], [3.996619, 4.558361, 21.109484], [5.720826, -0.00083, 6.28929], [5.756574, 5.2e-05, 14.677448], [2.907492, 2.872347, 6.290244], [2.879003, 2.878273, 14.684255], [3.06779, 2.495618, 23.00469], [-0.083555, 0.020089, -0.046593], [3e-06, 5.756947, 8.399178], [-0.004924, 5.748312, 16.794485], [2.878503, 2.878447, 8.399178], [2.865242, 2.872633, 16.792375], [-0.000343, 5.744853, 4.20577], [4e-06, 5.756921, 12.598767], [-0.028306, 5.741942, 21.01127], [2.860748, 2.869771, 4.207541], [2.878504, 2.878421, 12.598767], [2.86022, 2.855355, 20.998829], [2.859843, 5.72797, 2.173754], [2.878508, 5.756913, 10.520221], [2.865105, 5.749633, 18.929355], [5.749458, 2.838416, 2.195621], [5.756963, 2.87842, 10.520311], [5.741069, 2.875419, 18.85543], [2.876222, 5.74979, 6.287089], [2.8785, 5.756928, 14.677313], [-0.00614, 2.870777, 6.290331], [4.6e-05, 2.878421, 14.677223], [-0.013636, 2.952658, 23.064849], [1.007296, 1.908761, 25.051895], [1.106898, 1.758815, 32.616286], [1.111336, 1.759745, 40.686225], [3.902532, 0.988842, 25.342721], [3.892868, 1.046631, 33.69532], [3.902285, 1.063287, 41.752816], [3.960206, 1.051463, 0.130642], [1.93763, 4.753516, 24.473634], [1.864148, 4.710077, 32.696376], [1.849277, 4.701217, 40.756323], [4.678224, 4.016504, 25.562367], [4.650118, 3.997893, 33.77541], [4.604326, 4.051175, 41.917017], [4.776329, 3.937532, 0.120477], [0.860764, 0.239519, 27.185868], [0.795773, 0.245566, 35.21547], [0.848102, 0.266512, 43.262521], [2.170816, 3.340862, 27.136836], [2.124398, 3.260591, 35.21547], [2.145348, 3.271897, 43.295154], [1.144532, 1.766215, 29.724814], [1.106898, 1.758815, 37.814654], [1.234271, 1.687295, 45.984897], [3.914821, 1.106369, 28.589107], [3.892868, 1.046631, 36.73562], [4.023114, 1.097847, 44.729981], [1.806697, 4.668445, 29.752231], [1.864148, 4.710077, 37.734563], [1.98008, 4.753209, 45.781157], [4.570917, 4.134914, 28.467012], [4.650118, 3.997893, 36.655529], [4.768502, 3.954805, 44.821695], [5.332391, 5.817484, 23.025686], [4.950539, 5.523481, 31.178644], [4.961243, 5.511142, 39.254713], [5.064915, 5.555862, 47.291182], [3.645629, 2.50113, 31.175504], [3.632618, 2.496117, 39.254713], [3.621013, 2.545537, 47.27234], [0.153419, 5.734016, 25.160499], [8e-06, 5.756854, 33.195848], [0.006483, 5.761418, 41.263498], [2.874829, 2.888072, 25.133838], [2.878508, 2.878354, 33.195848], [2.87417, 2.886556, 41.270913], [2.911688, 2.93802, -0.023667], [0.001941, 5.766553, 29.171524], [8e-06, 5.756854, 37.235091], [0.099201, 5.765532, 45.269653], [2.938617, 2.927769, 29.163351], [2.878508, 2.878354, 37.235091], [2.885309, 2.878919, 45.27959], [3.067443, 5.483683, 27.09847], [2.938406, 5.457783, 35.21547], [2.98057, 5.469716, 43.290354], [5.834679, 2.62209, 27.050615], [5.683428, 2.653658, 35.21547], [5.668716, 2.647415, 43.287256], [3.094, 0.231813, 23.092233], [2.811376, 0.312541, 31.185369], [2.81861, 0.298925, 39.254713], [2.832662, 0.350275, 47.351593], [0.125566, 3.11771, 31.161834], [0.073588, 3.10305, 39.254713], [0.003583, 3.128579, 47.359523]]}}, "run_times": ["r²SCAN relaxation of a strained layer in the DFT code, 4 runs (20 atoms): 73 to 117 s each on 16 vCPUs (Intel Xeon).", "r²SCAN bands and permittivity of a strained layer in the DFT code, 2 runs (20 atoms): 173 to 239 s each on 16 vCPUs (Intel Xeon).", "r²SCAN, HSE06, dielectric-dependent hybrid and spin–orbit levels of a strained layer in the DFT code, 2 runs (20 atoms): 211 to 280 s each on 16 vCPUs (Intel Xeon).", "r²SCAN relaxation of the superlattice (120 atoms): 390 s on 16 vCPUs (Intel Xeon)."]}